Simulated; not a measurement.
{"formula": "CaAgSb", "space_group": "F-43m", "property": "band gap", "method": {"name": "HSE06, without phonons or spin–orbit coupling, but for the values that name the coupling", "program": "dft", "known_error": "In our tests on 80 compounds of Cu or Ag, HSE06 missed the measured gap by 0.35 eV on average, and was usually too narrow."}, "notes": ["The change that spin–orbit coupling makes to the gap is from HSE06 made self-consistent with it."], "structure": {"cell": {"a": 6.756}, "sites": [["Ca", "4a", 0, 0, 0], ["Ag", "4c", 0.25, 0.25, 0.25], ["Sb", "4b", 0.5, 0.5, 0.5]], "relaxed_in": "r²SCAN+rVV10", "starting_structure": "a calculated one from the Alexandria database"}, "values": {"band_gap_eV": 0.57, "gap_type": "indirect", "valence_top_at": "Γ", "conduction_bottom_at": "X", "least_direct_gap_eV": 0.9, "least_direct_gap_at": "Γ", "band_gap_with_spin_orbit_eV": 0.36, "least_direct_gap_with_spin_orbit_eV": 0.7}, "ground_state": {"method": "r²SCAN+rVV10", "program": "dft", "energy_above_hull_meV_per_atom": 69, "band_gap_eV": 0.27, "band_gap_with_spin_orbit_eV": 0.09, "magnetic_order": "none"}, "notes_on_the_results": {"notes": ["The remaining notes are on the crystal's structure and ground state.", "The crystal lies 69 meV per atom above another structure of this formula, one built by analogy with a form of CaAgAs, in space group P-62m.", "Another structure of this formula, a measured one (COD 1509165) in space group Pnma, lies 61 meV per atom below the crystal."]}, "run_times": {"this_property": ["HSE06 single point (3 atoms, 6×6×6 k-mesh): 9 s on 16 vCPUs (Intel Xeon).", "HSE06 single point with band energies, 2 runs (3 atoms): 7 s (4×4×4 k-mesh, bands at 1 k-point) and 13 s (6×6×6 k-mesh, bands at 2 k-points) on 16 vCPUs (Intel Xeon).", "HSE06+SOC single point with band energies (3 atoms, 4×4×4 k-mesh, bands at 1 k-point): 25 s on 16 vCPUs (Intel Xeon).", "Together these used 14 vCPU-minutes."]}}